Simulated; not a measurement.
{"formula": "CeAu2In", "space_group": "Fm-3m", "property": "altermagnetism and spin splitting", "method": {"name": "r²SCAN", "program": "dft", "known_error": "Its classing of a given order agreed with a second analysis for all 137 antiferromagnets in our tests, so it is as sure as the calculated order and structure."}, "notes": ["The values leave out spin–orbit coupling.", "The remaining notes are on the crystal's structure and ground state.", "r²SCAN leaves the 4f electron of trivalent Ce at the Fermi level, which can make an insulator a metal. A partly filled 4f shell has several states in r²SCAN, and a calculation can end in one that is up to 0.1 eV per atom above the lowest.", "r²SCAN can give a metal moments that are too large, or that the real one lacks, and can choose the wrong order."], "caution": "The crystal's structure or ground state is in some doubt; see the notes after the results.", "structure": {"cell": {"a": 7.119}, "sites": [["Ce", "4a", 0, 0, 0], ["Au", "8c", 0.25, 0.25, 0.25], ["In", "4b", 0.5, 0.5, 0.5]], "relaxed_in": "r²SCAN", "starting_structure": "a measured one from the Crystallography Open Database"}, "values": {"is_altermagnet": false, "largest_spin_moment_within_a_sphere_μB": 0.92}, "ground_state": {"method": "r²SCAN", "program": "dft", "energy_above_hull_meV_per_atom": 1, "magnetic_order": "antiferromagnetic", "kind_of_order_is_decided_in_this_method": false}, "notes_on_the_results": {"notes": ["In the calculated order, spins are opposed in 2/3 of the Ce–Ce pairs at 5.03 Å and in none at 7.12 Å. The real crystal's pattern can be another.", "It isn't an altermagnet, since a translation takes one spin's atoms to the other's, which makes the two spins' bands the same at every k-point. None of the orders that were searched is one.", "The remaining notes are on the crystal's structure and ground state.", "One compound that might be among its lowest competing phases, Ce₂Au₃In₅ (space group Pnma, with 80 atoms in its primitive cell), went uncalculated, so the energy above the hull may be too low.", "The magnetic order is undecided, since the lowest states are too close to rank with confidence."]}}